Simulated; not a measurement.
{"formula": "KNaTl2I4", "space_group": "P2/m", "property": "refractive index and optical absorption", "method": {"name": "r²SCAN with spin–orbit coupling, by independent particles, with the shift that would give HSE06's gap without the coupling, and without excitons, local fields or phonons", "program": "dft", "known_error": "In our tests it missed 15 measured gaps of compounds of Tl, Pb or Bi by 0.4 eV on average, mostly too low, and eight refractive indices were 4% too high."}, "notes": ["Each transition is smeared by 0.1 eV, which limits how well an onset is placed.", "In our tests on five halides of Tl or Pb, HSE06's gap with the coupling was 0.4 to 1.0 eV narrower than the measured one.", "The remaining notes are on the crystal's structure and ground state.", "Without spin–orbit coupling, the gap in r²SCAN+rVV10 of a halide of Tl or Pb is typically about 10% too narrow.", "With spin–orbit coupling a gap in r²SCAN+rVV10 is usually too narrow, so it needn't be nearer the real one than the gap without."], "values": {"refractive_index_at_long_wavelengths": 2.1, "electronic_permittivity": 4.4, "refractive_index_at_589_nm": 2.22, "refractive_index_at_589_nm_by_polarisation": {"along b": 2.2, "at 3° from a": 2.21, "nearly perpendicular to the ab plane": 2.24}, "birefringence_at_long_wavelengths": 0.031, "birefringence_at_589_nm": 0.037, "abbe_number": 12, "onset_of_direct_absorption_at_1_per_μm_eV": 3.25, "onset_above_band_gap_eV": 0.12, "onset_of_direct_absorption_at_10_per_μm_eV": 3.79, "direct_absorption_at_589_nm_per_μm": 0, "efficiency_of_an_ideal_solar_cell_0.5_μm_thick_by_direct_absorption_percent": 2.4}, "structure": {"cell": {"a": 8.343, "b": 4.799, "c": 8.482, "beta": 108.97}, "sites": [["K", "1a", 0, 0, 0], ["Na", "1e", 0.5, 0.5, 0], ["Tl", "1f", 0, 0.5, 0.5], ["Tl", "1g", 0.5, 0, 0.5], ["I", "2m", 0.2665, 0, 0.7678], ["I", "2n", 0.2579, 0.5, 0.239]], "relaxed_in": "r²SCAN+rVV10", "starting_structure": "a calculated one from the Alexandria database"}, "ground_state": {"method": "r²SCAN+rVV10", "program": "dft", "energy_above_hull_meV_per_atom": 26, "magnetic_order": "none"}, "notes_on_the_results": {"notes": ["Every transition is moved up by 0.28 eV, which without the coupling would make the least direct gap 3.51 eV, as in HSE06. The coupling narrows r²SCAN's least direct gap by 0.38 eV, to 2.85 eV, which the shift makes 3.13 eV. The band gap is taken as 3.13 eV too, since the change in r²SCAN's would leave the one in HSE06 at 3.16 eV, above that direct gap.", "The polarisations' onsets lie close together: their spread, from where one reaches 1 per μm to where all do, is 0.05 eV.", "Up to 10 eV, the mean ε₂, smoothed by 0.1 eV, has peaks of 6.0 at 4.3 eV, 6.9 at 5.6 eV and 3.3 at 9.4 eV.", "Sunlight (AM1.5G) offers 1.2 mA/cm² above the band gap of 3.13 eV, of which a film 500 nm thick on a mirror, with no reflection at its front, absorbs 0.9. With only the radiative loss of a perfect absorber with that gap, a film's efficiency would be 2.4%.", "Without the coupling, by the same functional and shift, absorption would reach 1 per μm at 3.90 eV, which is 0.39 eV above its band gap of 3.51 eV; the spread between polarisations would be 0.47 eV; the index at 589 nm would be 2.16; the Abbe number would be 15.1; a film's efficiency would be 0.5%."]}, "run_times": {"this_property": ["r²SCAN single point, 2 runs (8 atoms): 8 s (32 k-points) and 12 s (120 k-points) on 4 vCPUs (Intel Xeon).", "r²SCAN single point with band energies (8 atoms, 32 k-points, bands at 90 k-points): 16 s on 16 vCPUs (AMD EPYC).", "r²SCAN single point with band energies (8 atoms, 32 k-points, bands at 44 k-points): 15 s on 4 vCPUs (Intel Xeon).", "HSE06 single point with band energies (8 atoms, 16 k-points, bands at 1 k-point): 11 s on 16 vCPUs (Intel Xeon).", "r²SCAN+SOC single point with band energies (8 atoms, 32 k-points, with a search for the band edges over many further k-points): 9 s on 16 vCPUs (Intel Xeon).", "r²SCAN+SOC single point with independent-particle optics (8 atoms, 45 k-points, 1,215-point k-mesh for the optics, 220 bands): 6.3 min on 16 vCPUs (Intel Xeon).", "r²SCAN single point with independent-particle optics (8 atoms, 45 k-points, 1,215-point k-mesh for the optics, 110 bands): 44 s on 16 vCPUs (Intel Xeon).", "r²SCAN single point with independent-particle optics (8 atoms, 54 k-points, 110 bands, k·p interpolation between the k-points): 60 s on 4 vCPUs (Intel Xeon).", "Together these used 2.1 vCPU-hours."]}}